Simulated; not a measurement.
{"formula": "K2PuHfO6", "space_group": "Fm-3m", "property": "band gap", "method": {"name": "HSE06, without phonons or spin–orbit coupling", "program": "dft", "known_error": "We have no test on such magnets, and in our tests on four magnetic dioxides of actinides HSE06 missed the measured gap by 0.3 eV on average."}, "notes": ["Whether the gap is direct is judged in the zone of the magnetic cell, which is twice as large as the crystal's primitive cell and folds its bands.", "HSE06 with spin–orbit coupling isn't set up here for magnets.", "Spin–orbit coupling, which is left out, splits a partly filled f shell, and may change this gap markedly.", "The remaining notes are on the crystal's structure and ground state.", "A partly filled 5f shell has several states in r²SCAN, and a calculation can end in one that is up to 0.1 eV per atom above the lowest, with another gap and another ranking of the magnetic orders.", "r²SCAN puts the filled 5f levels of plutonium too high and the empty ones too low, so the real gap may be much wider than r²SCAN's, as it was by 1.5 to 2 eV in our tests of three dioxides.", "r²SCAN can choose the wrong magnetic order, or give one to a crystal that really has none."], "caution": "The crystal's structure or ground state is in some doubt; see the notes after the results.", "values": {"band_gap_eV": 2.16, "gap_type": "indirect", "least_direct_gap_eV": 2.22, "band_gap_with_spin_orbit_eV": null}, "structure": {"cell": {"a": 8.299}, "sites": [["K", "8c", 0.25, 0.25, 0.25], ["Pu", "4a", 0, 0, 0], ["Hf", "4b", 0.5, 0.5, 0.5], ["O", "24e", 0.2492, 0, 0]], "relaxed_in": "r²SCAN", "starting_structure": "a calculated one from the Alexandria database"}, "ground_state": {"method": "r²SCAN", "program": "dft", "energy_above_hull_meV_per_atom": 27, "band_gap_eV": 0.59, "magnetic_order": "antiferromagnetic"}, "notes_on_the_results": {"notes": ["The remaining notes are on the crystal's structure and ground state.", "The ground state's moments on plutonium are the spins alone, without the orbital moments that spin–orbit coupling brings. The real moments on plutonium, and their order, may be quite different, or they may vanish.", "In its magnetic order, a distortion strains the crystal by up to 0.5%, which is averaged out in the structure that is given."]}, "run_times": {"this_property": ["HSE06 single point with band energies, 2 runs (20 atoms, 36 k-points, bands at 2 k-points, spin-polarised): 6.0 to 16 min each on 16 vCPUs (Intel Xeon).", "PBEsol+U single point, 2 runs (20 atoms, 16 k-points, spin-polarised): 15 to 28 s each on 4 vCPUs (Intel Xeon).", "PBEsol+U search for the lowest filling of the orbitals (20 atoms, 16 k-points, spin-polarised, light settings): 3.3 min on 4 vCPUs (Intel Xeon).", "Together these used 6.2 vCPU-hours."]}}